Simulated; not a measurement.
{"formula": "YCo2Al3", "space_group": "P6/mmm", "property": "magnetic ground state among collinear orders", "method": {"name": "r²SCAN", "program": "dft", "known_error": "On metals of V to Ni other than oxides and halides in our tests, it told rightly whether a magnet has a net moment or is an antiferromagnet in 82 of 96, made strong magnets' net moments 14% too large on average, and gave moments to 13 of 22 that have no magnetic order. Its competing phases and elements may have used any of our builds. Put on one zero, their energies agreed within 0.13 meV per atom in nine of ten, but about one magnetic run in fifty ended in another state."}, "notes": ["The moments are spins alone, and a site's is that within a sphere whose radius is about 0.4 of its atom's shortest bond.", "A label such as Y1 counts that element's sites, in the structure's order.", "r²SCAN puts the magnetic metals Cr, Fe and Co too low in energy beside many of their compounds, so one that has been made can seem unstable, most of all where that element is among its competing phases.", "Plain r²SCAN's moments in the antiferromagnetic metals that we tested were about right where the measured ones are large, but 1 to 2 μB too high where those are about 2 μB or less. Plain r²SCAN also gives moments, small or large, to many metals that have no magnetic order."], "caution": "Some of these results are doubtful; see the notes after them.", "structure": {"cell": {"a": 9.028, "c": 4.002}, "sites": [["Y", "1a", 0, 0, 0], ["Y", "2d", "1/3", "2/3", 0.5], ["Co", "6l", 0.1802, 0.3604, 0], ["Al", "3f", 0.5, 0, 0], ["Al", "6k", 0.2953, 0, 0.5]], "relaxed_in": "r²SCAN", "starting_structure": "a guess, made by putting other elements into another crystal's structure, and relaxing or resizing it with learned potentials"}, "values": {"magnetic_order": "antiferromagnetic", "kind_of_order_is_decided_in_this_method": false, "net_moment_μB_per_formula_unit": 0.0, "site_moments_μB": {"Y1": [0.1, -0.1], "Co": [0.78, -0.78]}, "list_of_orders": [{"order": "the ground state's order (spins opposed in none of the Co–Co pairs at 2.80 Å, all at 3.99 Å and 2/3 at 4.16 Å)", "energy_meV_per_magnetic_atom": -6.1}, {"order": "spins opposed in none of the Co–Co pairs at 2.80 Å, all at 3.99 Å and none at 4.16 Å", "energy_meV_per_magnetic_atom": -1.8}, {"order": "parallel spins", "energy_meV_per_magnetic_atom": 0}, {"order": "spins opposed in none of the Co–Co pairs at 2.80 Å, none at 3.99 Å and 2/3 at 4.16 Å", "energy_meV_per_magnetic_atom": 3.0}, {"order": "spins opposed in all of the Co–Co pairs at 2.80 Å, none at 3.99 Å and all at 4.16 Å (0.4 μB on only 2/3 of the Co)", "energy_meV_per_magnetic_atom": 19.2}]}, "ground_state": {"method": "r²SCAN", "program": "dft", "energy_above_hull_meV_per_atom": 56}, "notes_on_the_results": {"notes": ["By their coarse meshes of k-points, the list's energies can be several meV off.", "The magnetic order is undecided, since the lowest states are too close to rank with confidence. One of them has a net moment of 1.2 μB per formula unit, and the values are for another. Spins are parallel out to 2.82 Å, and opposed in all of the Co–Co pairs at 4.00 Å and in 2/3 at 4.15 Å.", "This is the lowest state found from 17 collinear starts. The list's distances and energies, per Co, are from rougher runs with fewer k-points, on the structure relaxed from parallel spins. With the two compared states relaxed and with the full k-points, this state lies 2.9 meV per Co below parallel spins. The list leaves out further states, from +3.0 up."]}}